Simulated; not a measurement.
{"formula": "Na2ZnPtO4", "space_group": "P2/m", "property": "refractive index and optical absorption", "method": {"name": "r²SCAN by independent particles, moved to HSE06's gap, without excitons, local fields, phonons or spin–orbit coupling", "program": "dft", "known_error": "In our tests on 54 crystals with direct gaps over 1.2 eV, it missed the refractive index measured below the gap by 3% on average, while Abbe numbers were about a quarter too high, and absorption near the edge was often only half the measured."}, "notes": ["If p, d or f levels of Pt form a band edge, spin–orbit coupling mixes them, which can brighten a weak or forbidden transition, though not one that parity forbids, and can shrink the spread between polarisations.", "If this gap lies between the filled and the empty d levels of Pt, excitations within that shell can absorb light far below it.", "The onsets share the error of HSE06's gap. We have no test on such crystals, and in our tests on nine compounds of Pd, Pt or Ir without moments, none an oxide, fluoride or chloride, HSE06 missed the measured gap by 0.3 eV on average, either way.", "Coordinates of k are in the reciprocal axes of the conventional cell.", "The remaining notes are on the crystal's structure and ground state.", "The gap of an oxide of Zn, Cd, In or tetravalent Sn in r²SCAN is often half the real one."], "values": {"refractive_index_at_long_wavelengths": 2.1, "electronic_permittivity": 4.4, "refractive_index_at_589_nm": 2.17, "refractive_index_at_589_nm_by_polarisation": {"at 33° from c": 2.02, "at 13° from a": 2.24, "along b": 2.24}, "birefringence_at_long_wavelengths": 0.198, "birefringence_at_589_nm": 0.221, "abbe_number": 22, "onset_of_direct_absorption_at_1_per_μm_eV": 3.33, "onset_above_band_gap_eV": 0.72, "onset_of_direct_absorption_at_10_per_μm_eV": 4.48, "direct_absorption_at_589_nm_per_μm": 0, "efficiency_of_an_ideal_solar_cell_0.5_μm_thick_by_direct_absorption_percent": 1.4}, "structure": {"cell": {"a": 5.422, "b": 3.099, "c": 5.525, "beta": 109.46}, "sites": [["Na", "1a", 0, 0, 0], ["Na", "1e", 0.5, 0.5, 0], ["Zn", "1f", 0, 0.5, 0.5], ["Pt", "1g", 0.5, 0, 0.5], ["O", "2m", 0.2448, 0, 0.7037], ["O", "2n", 0.2826, 0.5, 0.2964]], "relaxed_in": "r²SCAN", "starting_structure": "a calculated one, made by putting other elements into a structure from the Materials Project or the Crystallography Open Database and relaxing it with the learned potential PET-OMat"}, "ground_state": {"method": "r²SCAN", "program": "dft", "energy_above_hull_meV_per_atom": 19, "magnetic_order": "none"}, "notes_on_the_results": {"notes": ["Every transition is moved up by 1.26 eV, which makes the least direct gap 3.08 eV, as in HSE06. The band gap in HSE06 is 2.61 eV, and without phonons nothing is absorbed between the two.", "The transition across r²SCAN's least direct gap, at the zone-boundary point k = (0.5, 0, −0.5), is forbidden or nearly so: its Kane energy 2|p|²/m is under 0.01 eV. The first transition at that point whose mean Kane energy is 1 eV or more lies 2.27 eV higher.", "Some polarisation reaches 1 per μm at 3.31 eV, and at 3.66 eV all of them do, a spread of 0.35 eV. The first polarisation lies at 3° from c and the last nearly perpendicular to the bc plane, 89° apart.", "Up to 10 eV, the mean ε₂, smoothed by 0.1 eV, has a peak of 8.2 at 6.5 eV.", "Sunlight (AM1.5G) offers 4.9 mA/cm² above the band gap of 2.61 eV, of which a film 500 nm thick on a mirror, with no reflection at its front, absorbs 0.7 by direct transitions. With only the radiative loss of a perfect absorber with that gap, a film's efficiency would be 1.4%. With so indirect a gap a real film also absorbs with a phonon's help, as silicon does, and could be far more efficient.", "Spin–orbit coupling, which is left out, widens the band gap by 0.10 eV, but hardly changes the least direct one."]}, "run_times": {"this_property": ["HSE06 single point with band energies (8 atoms, 180 k-points, bands at 7 k-points): 17 s on 16 vCPUs (AMD EPYC).", "r²SCAN single point with independent-particle optics (8 atoms, 225 k-points, 63 bands, k·p interpolation between the k-points): 66 s on 4 vCPUs (Intel Xeon).", "r²SCAN single point with independent-particle optics (8 atoms, 225 k-points, 1 k-point for the optics, 17 empty bands): 24 s on 4 vCPUs (Intel Xeon).", "Together these used 11 vCPU-minutes."]}}